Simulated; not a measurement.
{"formula": "Ca3ScZr2As6", "space_group": "C2/m", "property": "Bader charges", "method": {"name": "r²SCAN, with Bader's analysis of the density", "program": "our DFT code", "known_error": "In our tests on over 100 crystals, our DFT code's and VASP's mean charges of an element differed by 0.01 e in the median, and by about 0.3 e at most, in perchlorates, where our DFT code's match a calculation with all the electrons."}, "notes": ["A Bader charge is not an oxidation state: in a salt it's usually smaller, and in an alloy it also counts how the atoms share the space.", "Our own script averages the atoms' charges, and gives any maximum of the density on a bond between two like atoms of a non-metal or metalloid to those atoms.", "Electrons between the atoms, as in an electride, count as an atom's unless the density has a maximum there."], "structure": {"cell": {"a": 6.884, "b": 11.909, "c": 7.165, "beta": 108.65}, "sites": [["Ca", "2a", 0, 0, 0], ["Ca", "4g", 0, 0.3336, 0], ["Sc", "2d", 0, 0.5, 0.5], ["Zr", "4h", 0, 0.1669, 0.5], ["As", "4i", 0.24, 0, 0.7251], ["As", "8j", 0.2425, 0.3325, 0.7249]], "relaxed_in": "r²SCAN", "starting_structure": "a calculated one from the Alexandria database"}, "values": {"mean_charges_e": {"Ca": 1.42, "Sc": 1.68, "Zr": 1.84, "As": -1.6}, "mean_basin_volumes_Å3": {"Ca": 13.7, "Sc": 11.3, "Zr": 14.5, "As": 32.8}}, "ground_state": {"method": "r²SCAN", "program": "our DFT code", "energy_above_hull_meV_per_atom": 21, "magnetic_order": "none"}, "run_times": {"this_property": ["Our DFT code, r²SCAN single point with Bader charges (12 atoms, 7×7×7 k-mesh): 33 s on 16 vCPUs (AMD EPYC)."]}}